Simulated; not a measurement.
{"formula": "Li5SiN3", "space_group": "C2/c", "property": "refractive index and optical absorption", "method": {"name": "r²SCAN by independent particles, moved to HSE06's gap, without excitons, local fields, phonons or spin–orbit coupling", "program": "dft", "known_error": "In our tests on 54 crystals with direct gaps over 1.2 eV, it missed the refractive index measured below the gap by 3% on average, while Abbe numbers were about a quarter too high, and absorption near the edge was often only half the measured."}, "notes": ["The onsets share the error of HSE06's gap. In our tests on 150 semiconductors to which it gave 1 to 4 eV, HSE06 missed the measured gap by 0.3 eV on average, and was up to about 1 eV too narrow in ionic ones.", "The remaining notes are on the crystal's structure and ground state.", "The gap in r²SCAN is typically 20 to 30% too narrow, by our tests."], "values": {"refractive_index_at_long_wavelengths": 2.02, "electronic_permittivity": 4.07, "refractive_index_at_589_nm": 2.07, "refractive_index_at_589_nm_by_polarisation": {"nearly perpendicular to the bc plane": 2.06, "at 6° from c": 2.08, "along b": 2.08}, "birefringence_at_long_wavelengths": 0.017, "birefringence_at_589_nm": 0.022, "abbe_number": 27, "onset_of_direct_absorption_at_1_per_μm_eV": 4.17, "onset_above_band_gap_eV": 0.54, "onset_of_direct_absorption_at_10_per_μm_eV": 5.11, "direct_absorption_at_589_nm_per_μm": 0, "efficiency_of_an_ideal_solar_cell_0.5_μm_thick_by_direct_absorption_percent": 0.1}, "structure": {"cell": {"a": 10.752, "b": 4.692, "c": 6.31, "beta": 106.41}, "sites": [["Li", "4e", 0, 0.2875, 0.25], ["Li", "8f", 0.1579, 0.2552, 0.5499], ["Li", "8f", 0.1788, 0.2639, 0.1084], ["Si", "4e", 0, 0.7719, 0.25], ["N", "4a", 0, 0, 0], ["N", "8f", 0.1406, 0.4313, 0.8138]], "relaxed_in": "r²SCAN", "starting_structure": "a guess, made by putting other elements into a known structure and scaling its cell"}, "ground_state": {"method": "r²SCAN", "program": "dft", "energy_above_hull_meV_per_atom": 102, "magnetic_order": "none"}, "notes_on_the_results": {"notes": ["Every transition is moved up by 0.71 eV, which makes the least direct gap 3.74 eV, as in HSE06. The band gap in HSE06 is 3.64 eV, and without phonons nothing is absorbed between the two.", "The transition across r²SCAN's least direct gap, at Γ, is weak: its Kane energy 2|p|²/m is 0.32 eV, as a mean over polarisations. The first transition at that point whose mean Kane energy is 1 eV or more lies 0.42 eV higher.", "Direct absorption that is under 1 per μm, but can still matter in a thick piece, begins at the least direct gap of 3.74 eV.", "Some polarisation reaches 1 per μm at 3.93 eV, and at 4.42 eV all of them do, a spread of 0.49 eV. The first polarisation lies at 4° from c and the last at 36° from c, 40° apart. In between, the strongest absorption falls back to 1.3 per μm, at 4.12 eV.", "Up to 11 eV, the mean ε₂, smoothed by 0.1 eV, has peaks of 5.1 at 7.2 eV and 5.2 at 7.9 eV.", "The remaining notes are on the crystal's structure and ground state.", "The crystal lies 102 meV per atom above another structure of this formula, one from our own calculations in space group C2/m."]}, "run_times": {"this_property": ["HSE06 single point with band energies (18 atoms, 75 k-points, bands at 4 k-points): 21 s on 16 vCPUs (Intel Xeon).", "r²SCAN single point with independent-particle optics (18 atoms, 120 k-points, 60-point k-mesh for the optics, 75 bands, k·p interpolation between the k-points): 63 s on 4 vCPUs (Intel Xeon).", "r²SCAN single point with independent-particle optics (18 atoms, 120 k-points, 1 k-point for the optics, 25 empty bands): 13 s on 4 vCPUs (Intel Xeon).", "Together these used 11 vCPU-minutes."]}}